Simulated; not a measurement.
{"molecule": "MoO2(NMe2)", "what": "How (dimethylamido)dioxomolybdenum ionises, takes up an electron and breaks into ions, in the gas", "formula": "C2H6MoNO2", "ligands": {"NMe2": "dimethylamido"}, "about": "Each species is calculated as one molecule in vacuum, in its lowest form found. Molecules are chosen to fill series, and some have never been made.", "series": ["The ions of MO2(NMe2), in the gas", "The ions of MoO2X, in the gas", "The ions of MoOₙ(NMe2), in the gas", "The ions of MoO2(NMe2)ₙ, in the gas", "Ions by the loss of O from MO2(NMe2), in the gas", "Ions by the loss of O from MoO2X, in the gas", "Ions by the loss of O from MoO2(NMe2)ₙ, in the gas", "Ions by the loss of NMe2 from MO2(NMe2), in the gas", "Ions by the loss of X from MoO2X, in the gas", "Ions by the loss of NMe2 from MoOₙ(NMe2), in the gas"], "method": {"program": "PySCF 2.15.1, with density fitting. Our own code converges most of its orbitals, by direct minimisation, moves the atoms, and does some of its sums in a faster order.", "structures": "Relaxed in ωB97X-D3(BJ) and def2-TZVP (def2-SVP on C and H past 12 atoms), with core potentials beyond Kr, and with diffuse s and p functions for an anion. Differences of its forces gave the harmonic vibrations. Hirshfeld's charges and spins rest on spherical, spin-restricted Hartree–Fock atoms in their ground configurations, with fractional fillings.", "search": "A neutral's shapes, conformers and spins were searched with the learned potential OrbMol-v2, and then with DFT. Each ion was relaxed in its likely spins, first in def2-SVP, from the neutral's structure, from forms that the potential proposed and, with up to 8 atoms, from stretched and bent ones. NMe2⁺ also started with a hydrogen moved on to the radical's N, O or S. An ion is given in the lowest form that any start reached, even if its bonds changed. Other isomers weren't searched for, and may lie lower.", "energies": "Differences of single points on those structures, with all electrons and scalar relativity (X2C), in x2c-TZVPPall with diffuse s, p and d functions (on H, x2c-TZVPall with a diffuse s). Each electronic state is the lowest found in ωB97X-D3(BJ), and the other methods start from it. Open shells are unrestricted, and so is a singlet where that was found to lower it. The main method is ωB97M-V, whose VV10 term is added after convergence, and B2GP-PLYP is a double hybrid. Each species has the spin that is lowest in ωB97M-V, unless all three other functionals put another lower. PBE0, and r²SCAN more so, tend to spread a hole or an extra electron too widely, which makes such ions too stable. An anion counts only if it holds its electron, in ωB97M-V and at its own structure, since the energy of one that doesn't depends on the basis.", "CCSD(T)": "On BHandHLYP's determinant of the same state, in x2c-QZVPPall with diffuse s to f functions (on H, x2c-TZVPPall with diffuse s and p). The empty orbitals are cut to the natural ones with fillings over about 10⁻⁴, and MP2 adds the rest. The valence is correlated, with the outer core of groups 1 to 12 and the filled d shell of groups 13 and 14. It isn't extrapolated to a complete basis.", "shared_terms": "Every method's value includes the same spin–orbit shift, from two-component X2C with Boettger's screening, in a split-valence basis, with 30% exact and 70% non-collinear Slater exchange, whose spin part is scaled where a transition metal's spin would otherwise change. In tests that scaling itself lowered a state by up to 0.14 eV (2% of an ionisation energy), and which states had it isn't recorded. The shift can also miss much of a degenerate level's lowering, which matters most in small radicals of heavy metals. Adiabatic values and thresholds are for 0 K, with the same unscaled zero-point energies. Vertical ones have none. An affinity is positive where the anion lies below the neutral.", "neutrals_whose_search_was_refined_in_PBE0-D3(BJ)_in_dft": ["MoO2(NMe2)", "MoO2", "NMe2"]}, "checks_against_measurements": ["On 24 measured vertical ionisation energies of transition metals' compounds (d⁰ and d¹⁰ halides and oxides, metallocenes and two carbonyls), ωB97M-V is off by a mean of 0.22 eV (2.3%), which passes the limit of 5% that was set beforehand, as do its trends. It had no case like this one, so this counts as unchecked.", "On 23 measured adiabatic ionisation energies of transition metals' compounds (small oxides, carbonyls, Cp compounds and three monofluorides), ωB97M-V is off by a mean of 0.22 eV (2.9%), which passes the limit of 5% that was set beforehand, as do its trends. It had no case like this one, so this counts as unchecked.", "On 36 measured adiabatic electron affinities of transition metals' compounds (mostly oxides and carbonyls, with only two halides), ωB97M-V is off by a mean of 0.20 eV (9.8%), which passes the limit of 12% that was set beforehand, as do its trends. It had no case like this one, so this counts as unchecked.", "On 14 measured vertical detachment energies (two thirds of them of metal halides' closed-shell anions), ωB97M-V is off by a mean of 0.13 eV (2.7%), but that is too few to judge. It gave no value for 1 more. Its mean signed error is -2.0%, and its largest is 0.22 eV. Its differences between related molecules are 17% off, and 5 of the 5 that are clearly not zero have the right sign. The other methods' mean errors are PBE0-D3(BJ) 11.1% on 14, r²SCAN-D4 15.0% on 14, B2GP-PLYP-D3(BJ) 5.4% on 14, CCSD(T) 1.2% on 14.", "On 16 measured thresholds of dissociative ionisation (of halomethanes, three hydrides and three carbonyls), ωB97M-V is off by a mean of 0.25 eV (2.1%), which passes the limit of 3% that was set beforehand, as do its trends. It had no case like this one, so this counts as unchecked.", "Vertical affinities and the other thresholds have no check of their own."], "check_of_the_search": "120 of these molecules, of up to 25 atoms, were drawn at random and calculated again from other starts, with twice the search. Of 63 main-group ones, 59 kept their ionisation energies and adiabatic affinity within 0.05 eV (about 0.5% of an ionisation energy), and in 1 a value changed by over 0.2 eV or only one search found the ion. Of 57 with a transition metal, 54 kept their ionisation energies and adiabatic affinity within 0.05 eV (about 0.5% of an ionisation energy), and in none a value changed by over 0.2 eV or only one search found the ion.", "check_in_a_second_code": "Psi4 1.11 repeated ωB97M-V's single points for 56 small molecules drawn at random, from its own first guess and with no search for the electronic state. Of 99 adiabatic ionisation energies and affinities, 88 agree within 0.02 eV (about 0.2% of an ionisation energy, or 1% of an affinity), and 9 differ by over 0.1 eV. In 8 of those Psi4's total energies are the higher, as they would be if it stopped in a higher state. The median difference is 0.3 meV. ", "doubts": ["Some of these results are doubtful; see the notes after them."], "ionisation": {"vertical_ionisation_energy": {"eV": {"ωB97M-V": 8.38, "PBE0-D3(BJ)": 8.31, "r²SCAN-D4": 8.16, "B2GP-PLYP-D3(BJ)": 7.96, "CCSD(T)": 8.18}, "agreement": "They agree on its sign, and span 0.42 eV (5% of ωB97M-V's).", "of_which_eV": {"spin–orbit": 0.0}}, "adiabatic_ionisation_energy": {"eV": {"ωB97M-V": 8.09, "PBE0-D3(BJ)": 7.97, "r²SCAN-D4": 7.85, "B2GP-PLYP-D3(BJ)": 7.66, "CCSD(T)": 7.89}, "agreement": "They agree on its sign, and span 0.43 eV (5% of ωB97M-V's).", "of_which_eV": {"zero-point": 0.02, "spin–orbit": 0.0}}, "the_ion's_relaxation_from_the_neutral's_structure_in_ωB97M-V_eV": -0.32, "the_orbital_that_is_emptied_in_ωB97M-V": {"percent_on": {"Mo 4d": 58, "Mo 5s": 19, "O 2p": 16, "beyond the free atoms' filled and partly filled shells": 5}, "rms_radius_Å": 1.4, "without_that_electron_it_is_a": "singlet"}}, "attachment": {"vertical_electron_affinity": {"eV": {"ωB97M-V": 1.44, "PBE0-D3(BJ)": 1.24, "r²SCAN-D4": 1.13, "B2GP-PLYP-D3(BJ)": 1.22, "CCSD(T)": 1.37}, "agreement": "They agree on its sign, and span 0.31 eV (22% of ωB97M-V's).", "of_which_eV": {"spin–orbit": 0.0}}, "adiabatic_electron_affinity": {"eV": {"ωB97M-V": 1.62, "PBE0-D3(BJ)": 1.4, "r²SCAN-D4": 1.32, "B2GP-PLYP-D3(BJ)": 1.43, "CCSD(T)": 1.58}, "agreement": "They agree on its sign, and span 0.30 eV (19% of ωB97M-V's).", "of_which_eV": {"zero-point": 0.04, "spin–orbit": 0.0}}, "anion's_vertical_detachment_energy": {"eV": {"ωB97M-V": 1.68, "PBE0-D3(BJ)": 1.44, "r²SCAN-D4": 1.31, "B2GP-PLYP-D3(BJ)": 1.42, "CCSD(T)": 1.55}, "agreement": "They agree on its sign, and span 0.37 eV (22% of ωB97M-V's).", "of_which_eV": {"spin–orbit": 0.0}}, "the_ion's_relaxation_from_the_neutral's_structure_in_ωB97M-V_eV": -0.14, "the_extra_electron's_orbital_in_the_relaxed_anion_in_ωB97M-V": {"percent_on": {"Mo 4d": 63, "Mo 5s": 26, "O 2p": 8}, "rms_radius_Å": 1.6, "without_that_electron_it_is_a": "doublet"}}, "breaking": {"a_threshold_is": "The least energy that an electron has to bring, for two parts at rest in their lowest forms. An ion can appear later than that, since no barrier or rate of breaking is calculated, and attachment happens only at the molecule's resonances, which aren't calculated either. A negative threshold means that the step gives out energy. To break a bond into neutrals or an ion pair, an electron usually has to excite the molecule first, which can take several eV more than the energy given. Only the breaks that are listed were calculated, and another, such as one within a ligand or the loss of H2 or HX, may need less.", "breaks": [{"parts": [{"species": "MoO(NMe2)", "name": "(dimethylamido)oxomolybdenum", "spins": {"MoO(NMe2)": "quartet", "MoO(NMe2)⁺": "triplet", "MoO(NMe2)⁻": "triplet"}, "in_ωB97M-V_eV": {"adiabatic ionisation energy": 7.11, "adiabatic electron affinity": 0.85}}, {"species": "O", "name": "oxygen atom", "spins": {"O": "triplet", "O⁺": "quartet", "O⁻": "doublet"}, "in_ωB97M-V_eV": {"adiabatic ionisation energy": 13.79, "adiabatic electron affinity": 1.47}}], "thresholds": [{"bond dissociation energy at 0 K": "MoO2(NMe2) → MoO(NMe2) + O", "eV": {"ωB97M-V": 6.51, "PBE0-D3(BJ)": 6.43, "r²SCAN-D4": 6.83, "B2GP-PLYP-D3(BJ)": 6.88, "CCSD(T)": 6.77}, "agreement": "They agree on its sign, and span 0.45 eV (7% of ωB97M-V's).", "of_which_eV": {"zero-point": -0.11, "spin–orbit": 0.0}}, {"dissociative ionisation": "e⁻ + MoO2(NMe2) → MoO(NMe2)⁺ + O + 2 e⁻", "eV": {"ωB97M-V": 13.62, "PBE0-D3(BJ)": 13.62, "r²SCAN-D4": 14.09, "B2GP-PLYP-D3(BJ)": 13.95, "CCSD(T)": 13.99}, "agreement": "They agree on its sign, and span 0.47 eV (3% of ωB97M-V's).", "of_which_eV": {"zero-point": -0.1, "spin–orbit": 0.0}, "dissociation_energy_of_MoO2(NMe2)⁺_into_these_in_ωB97M-V_eV": 5.53}, {"dissociative ionisation": "e⁻ + MoO2(NMe2) → MoO(NMe2) + O⁺ + 2 e⁻", "eV": {"ωB97M-V": 20.3, "PBE0-D3(BJ)": 20.26, "r²SCAN-D4": 20.51, "B2GP-PLYP-D3(BJ)": 20.53, "CCSD(T)": 20.27}, "agreement": "They agree on its sign, and span 0.27 eV (1% of ωB97M-V's).", "of_which_eV": {"zero-point": -0.11, "spin–orbit": 0.0}, "dissociation_energy_of_MoO2(NMe2)⁺_into_these_in_ωB97M-V_eV": 12.21}, {"dissociative attachment": "e⁻ + MoO2(NMe2) → MoO(NMe2)⁻ + O", "eV": {"ωB97M-V": 5.65, "PBE0-D3(BJ)": 5.81, "r²SCAN-D4": 6.24, "B2GP-PLYP-D3(BJ)": 6.16, "CCSD(T)": 5.92}, "agreement": "They agree on its sign, and span 0.59 eV (10% of ωB97M-V's).", "of_which_eV": {"zero-point": -0.15, "spin–orbit": 0.0}, "dissociation_energy_of_MoO2(NMe2)⁻_into_these_in_ωB97M-V_eV": 7.28}, {"dissociative attachment": "e⁻ + MoO2(NMe2) → MoO(NMe2) + O⁻", "eV": {"ωB97M-V": 5.04, "PBE0-D3(BJ)": 5.07, "r²SCAN-D4": 5.34, "B2GP-PLYP-D3(BJ)": 5.51, "CCSD(T)": 5.38}, "agreement": "They agree on its sign, and span 0.47 eV (9% of ωB97M-V's).", "of_which_eV": {"zero-point": -0.11, "spin–orbit": 0.0}, "dissociation_energy_of_MoO2(NMe2)⁻_into_these_in_ωB97M-V_eV": 6.66}, {"ion pair": "e⁻ + MoO2(NMe2) → MoO(NMe2)⁺ + O⁻ + e⁻", "eV": {"ωB97M-V": 12.15, "PBE0-D3(BJ)": 12.26, "r²SCAN-D4": 12.6, "B2GP-PLYP-D3(BJ)": 12.57, "CCSD(T)": 12.6}, "agreement": "They agree on its sign, and span 0.45 eV (4% of ωB97M-V's).", "of_which_eV": {"zero-point": -0.1, "spin–orbit": 0.0}}]}, {"parts": [{"species": "MoO2", "name": "molybdenum dioxide", "spins": {"MoO2": "triplet", "MoO2⁺": "doublet", "MoO2⁻": "quartet"}, "in_ωB97M-V_eV": {"adiabatic ionisation energy": 8.63, "adiabatic electron affinity": 2.09}}, {"species": "NMe2", "name": "dimethylaminyl radical", "spins": {"NMe2": "doublet", "NMe2⁺": "singlet", "NMe2⁻": "singlet"}, "in_ωB97M-V_eV": {"adiabatic ionisation energy, to NMe2⁺ (rearranged)": 5.76, "adiabatic electron affinity": 0.47}, "notes": ["NMe2⁺ has 1 stretched or broken C–H bond (1.97 Å) and 1 new N–H contact at a bonding distance (1.02 Å).", "In the search's def2-SVP, the lowest form with the neutral's bonds is a triplet 3.2 eV higher, which may not be a minimum."]}], "thresholds": [{"bond dissociation energy at 0 K": "MoO2(NMe2) → MoO2 + NMe2", "eV": {"ωB97M-V": 3.82, "PBE0-D3(BJ)": 3.79, "r²SCAN-D4": 3.78, "B2GP-PLYP-D3(BJ)": 4.01, "CCSD(T)": 4.03}, "agreement": "They agree on its sign, and span 0.25 eV (7% of ωB97M-V's).", "of_which_eV": {"zero-point": -0.16, "spin–orbit": 0.0}}, {"dissociative ionisation": "e⁻ + MoO2(NMe2) → MoO2⁺ + NMe2 + 2 e⁻", "eV": {"ωB97M-V": 12.45, "PBE0-D3(BJ)": 12.48, "r²SCAN-D4": 12.42, "B2GP-PLYP-D3(BJ)": 12.62, "CCSD(T)": 12.49}, "agreement": "They agree on its sign, and span 0.20 eV (2% of ωB97M-V's).", "of_which_eV": {"zero-point": -0.14, "spin–orbit": 0.0}, "dissociation_energy_of_MoO2(NMe2)⁺_into_these_in_ωB97M-V_eV": 4.36}, {"dissociative ionisation": "e⁻ + MoO2(NMe2) → MoO2 + NMe2⁺ (rearranged) + 2 e⁻", "eV": {"ωB97M-V": 9.58, "PBE0-D3(BJ)": 9.68, "r²SCAN-D4": 9.77, "B2GP-PLYP-D3(BJ)": 9.74, "CCSD(T)": 9.76}, "agreement": "They agree on its sign, and span 0.19 eV (2% of ωB97M-V's).", "of_which_eV": {"zero-point": -0.01, "spin–orbit": 0.0}, "dissociation_energy_of_MoO2(NMe2)⁺_into_these_in_ωB97M-V_eV": 1.49}, {"dissociative attachment": "e⁻ + MoO2(NMe2) → MoO2⁻ + NMe2", "eV": {"ωB97M-V": 1.73, "PBE0-D3(BJ)": 1.74, "r²SCAN-D4": 1.81, "B2GP-PLYP-D3(BJ)": 2.14, "CCSD(T)": 1.96}, "agreement": "They agree on its sign, and span 0.41 eV (24% of ωB97M-V's).", "of_which_eV": {"zero-point": -0.17, "spin–orbit": 0.0}, "dissociation_energy_of_MoO2(NMe2)⁻_into_these_in_ωB97M-V_eV": 3.36}, {"dissociative attachment": "e⁻ + MoO2(NMe2) → MoO2 + NMe2⁻", "eV": {"ωB97M-V": 3.35, "PBE0-D3(BJ)": 3.39, "r²SCAN-D4": 3.38, "B2GP-PLYP-D3(BJ)": 3.55, "CCSD(T)": 3.52}, "agreement": "They agree on its sign, and span 0.20 eV (6% of ωB97M-V's).", "of_which_eV": {"zero-point": -0.23, "spin–orbit": 0.0}, "dissociation_energy_of_MoO2(NMe2)⁻_into_these_in_ωB97M-V_eV": 4.98}, {"ion pair": "e⁻ + MoO2(NMe2) → MoO2⁻ + NMe2⁺ (rearranged) + e⁻", "eV": {"ωB97M-V": 7.49, "PBE0-D3(BJ)": 7.62, "r²SCAN-D4": 7.8, "B2GP-PLYP-D3(BJ)": 7.87, "CCSD(T)": 7.7}, "agreement": "They agree on its sign, and span 0.38 eV (5% of ωB97M-V's).", "of_which_eV": {"zero-point": -0.02, "spin–orbit": 0.0}}]}], "notes": ["In ωB97M-V the lowest dissociative ionisation here is e⁻ + MoO2(NMe2) → MoO2 + NMe2⁺ (rearranged) + 2 e⁻, at 9.58 eV. It's the lowest in the other methods too.", "Of the thresholds given, the lowest whose ion keeps its own bonds is e⁻ + MoO2(NMe2) → MoO2⁺ + NMe2 + 2 e⁻, at 12.45 eV.", "In ωB97M-V the lowest dissociative attachment here is e⁻ + MoO2(NMe2) → MoO2⁻ + NMe2, at 1.73 eV. It's the lowest in the other methods too."]}, "structures": [{"species": "MoO2(NMe2)", "spin": "doublet", "⟨S²⟩_in_ωB97M-V": 0.76, "in_ωB97X-D3(BJ)": {"parts": [{"part": "Mo", "count": 1, "Hirshfeld_charge_e": 0.81, "Hirshfeld_spin": 0.96}, {"part": "O", "count": 2, "distances_Å": {"Mo–O": 1.69}, "Hirshfeld_charge_e": -0.4, "Hirshfeld_spin": 0.02}, {"part": "NMe2", "count": 1, "distances_Å": {"Mo–N": 1.917}, "Hirshfeld_charge_e": -0.01, "Hirshfeld_spin": 0.0}], "angles_degrees": {"N–Mo–O": [118, 119], "O–Mo–O": [118]}, "zero_point_energy_eV": 2.421, "atoms_Å": "Mo 0.000 0.000 0.000; O -0.921 -1.158 0.815; O -0.727 0.853 -1.264; C 2.790 0.527 -0.909; N 1.908 -0.177 0.015; C 2.609 -1.155 0.839; H 3.299 -0.185 -1.568; H 2.221 1.226 -1.522; H 3.550 1.085 -0.351; H 3.116 -1.893 0.208; H 1.908 -1.676 1.492; H 3.362 -0.655 1.459"}}, {"species": "MoO2(NMe2)⁺", "spin": "singlet", "spins_relaxed": ["singlet", "triplet"], "starts_relaxed": {"by the learned potential": 26, "by DFT": 3}, "in_ωB97X-D3(BJ)": {"parts": [{"part": "Mo", "count": 1, "Hirshfeld_charge_e": 1.22}, {"part": "O", "count": 2, "distances_Å": {"Mo–O": 1.659}, "Hirshfeld_charge_e": -0.25}, {"part": "NMe2", "count": 1, "distances_Å": {"Mo–N": 1.866}, "Hirshfeld_charge_e": 0.29}], "angles_degrees": {"N–Mo–O": [107], "O–Mo–O": [111]}, "zero_point_energy_eV": 2.441, "atoms_Å": "Mo 0.000 0.000 0.000; O 1.647 -0.162 -0.102; O -0.778 -1.253 -0.758; C 0.487 2.669 -1.113; N -0.459 1.564 -0.908; C -1.696 1.686 -1.693; H 0.019 3.598 -0.779; H 0.719 2.746 -2.178; H 1.406 2.504 -0.551; H -2.338 0.819 -1.547; H -2.225 2.588 -1.375; H -1.438 1.775 -2.751"}}, {"species": "MoO2(NMe2)⁻", "spin": "singlet", "spins_relaxed": ["singlet", "triplet"], "electronic_energies_of_other_low_spins_over_this_one_eV": {"triplet": {"ωB97M-V": 0.32, "PBE0-D3(BJ)": 0.18, "r²SCAN-D4": 0.26, "B2GP-PLYP-D3(BJ)": 0.44}}, "starts_relaxed": {"by the learned potential": 44, "by DFT": 4}, "in_ωB97X-D3(BJ)": {"parts": [{"part": "Mo", "count": 1, "Hirshfeld_charge_e": 0.35}, {"part": "O", "count": 2, "distances_Å": {"Mo–O": 1.722}, "Hirshfeld_charge_e": -0.53}, {"part": "NMe2", "count": 1, "distances_Å": {"Mo–N": 1.966}, "Hirshfeld_charge_e": -0.29}], "angles_degrees": {"N–Mo–O": [120], "O–Mo–O": [121]}, "zero_point_energy_eV": 2.38, "atoms_Å": "Mo 0.000 0.000 0.000; O 0.747 -0.542 1.454; O 0.790 1.132 -1.030; C -2.530 -1.620 0.306; N -1.777 -0.681 -0.492; C -2.476 -0.299 -1.697; H -3.501 -1.196 0.611; H -1.975 -1.882 1.209; H -2.735 -2.548 -0.253; H -3.447 0.171 -1.465; H -1.882 0.414 -2.271; H -2.676 -1.174 -2.337"}}], "notes_on_the_results": {"doubts": ["ωB97M-V is 0.45 eV from CCSD(T) for e⁻ + MoO2(NMe2) → MoO(NMe2)⁺ + O⁻ + e⁻ (and over 0.35 eV for 1 more threshold), so the main value is unsure.", "CCSD(T) is unsure, since its triples move it by 0.77 eV for e⁻ + MoO2(NMe2) → MoO(NMe2) + O⁺ + 2 e⁻ (and over 0.6 eV for 2 more thresholds).", "In the reference determinant of B2GP-PLYP-D3(BJ), MoO(NMe2)⁻ is a mixture of spins (⟨S²⟩ is 2.22, against 2.00 for a pure triplet), which makes B2GP-PLYP-D3(BJ) less sure.", "In the reference determinant of B2GP-PLYP-D3(BJ), MoO2⁺ is a mixture of spins (⟨S²⟩ is 0.91, against 0.75 for a pure doublet), which makes B2GP-PLYP-D3(BJ) less sure."]}, "run_times": ["ωB97X-D3(BJ) relaxations of a neutral species, with its vibrations, and its single points in four functionals and with spin–orbit coupling, and its ions at that structure, its Hartree–Fock orbitals and its dipole in small fields, in PySCF, 2 runs (11 to 12 atoms): 1,061 to 2,138 s each on 8 vCPUs (AMD EPYC).", "CCSD(T) in a quadruple-zeta basis, in PySCF, 12 runs (11 to 12 atoms): 371 to 4,636 s each on 16 vCPUs (AMD EPYC).", "search over the ions' shapes, conformers and spins, with the learned potential OrbMol-v2, 4 runs (3 to 12 atoms): 17 to 90 s each on 4 vCPUs (AMD EPYC).", "ωB97X-D3(BJ) relaxations of a cation, with its vibrations, and its single points in four functionals and with spin–orbit coupling, in PySCF, 2 runs (11 to 12 atoms): 834 to 1,365 s each on 8 vCPUs (AMD EPYC).", "ωB97X-D3(BJ) relaxations of an anion, with its vibrations, and its single points in four functionals and with spin–orbit coupling, in PySCF, 2 runs (11 to 12 atoms): 1,302 to 1,577 s each on 8 vCPUs (AMD EPYC).", "search over shapes, conformers and spins, with the learned potential OrbMol-v2 (11 atoms): 23 s on 4 vCPUs (Intel Xeon).", "ωB97X-D3(BJ) relaxations of a neutral species, with its vibrations, and its single points in four functionals and with spin–orbit coupling, and its ions at that structure, its Hartree–Fock orbitals and its dipole in small fields, in PySCF, 3 runs (1 to 9 atoms): 36 to 447 s each on 4 vCPUs (AMD EPYC).", "CCSD(T) in a quadruple-zeta basis, in PySCF, 6 runs (1 to 9 atoms): 5 to 250 s each on 4 vCPUs (AMD EPYC, Intel Xeon).", "ωB97X-D3(BJ) relaxations of a cation, with its vibrations, and its single points in four functionals and with spin–orbit coupling, in PySCF, 3 runs (1 to 9 atoms): 7 to 229 s each on 4 vCPUs (AMD EPYC, Intel Xeon).", "ωB97X-D3(BJ) relaxations of an anion, with its vibrations, and its single points in four functionals and with spin–orbit coupling, in PySCF, 3 runs (1 to 9 atoms): 10 to 383 s each on 4 vCPUs (AMD EPYC).", "CCSD(T) in a quadruple-zeta basis, in PySCF, 3 runs (3 atoms): 150 to 441 s each on 8 vCPUs (AMD EPYC, Intel Xeon)."]}